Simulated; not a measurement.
{"film": "amorphous In–Ga–Zn oxide (In:Ga:Zn = 5:1:6)", "defect": "one H in an oxygen vacancy", "method": "Plane-wave PAW DFT in VASP 6.6.1, with the potentials In_d, Ga_d_GW, Zn, O and H, at 450 eV, in a periodic amorphous cell of about 72 metal atoms, made self-consistent at the one k-point (¼, ¼, ¼). Each run begins with a rough one in PBEsol, which in a charged cell gives a BRMIX warning, as it starts from neutral atoms. Every run is a single point at a structure that r²SCAN relaxed in our DFT code, in a cell that a learned potential had quenched. A defect's structure is a minimum from a search about one site. It needn't be the lowest there, nor its charge the stable one. The cell has one defect for about 100 O, and a uniform background cancels any charge. Its O are matched to the perfect film's by the least movement, which also names any vacant site, and a distance from the defect is from the nearest of that site and its H. r²SCAN and LAK are meta-GGAs, and HSE06 is a screened hybrid. A quadrupole coupling, as NMR sees it, is C_Q = eQV_zz/h, where V_zz is the largest principal value in size of the electric field gradient at the nucleus, with the atoms at rest and no spin. η is that tensor's asymmetry, from 0 to 1, and near 1 the sign of C_Q means little. Q is 2.85783 for ²H, −25.58 for ¹⁷O, 772 for ¹¹⁵In, 107 for ⁷¹Ga and 122 for ⁶⁷Zn, in mb (Pyykkö, Mol. Phys. 116, 1328, 2018), the last good to 8%. The cores are frozen, so their polarisation is left out. The atoms described are any H, any hydroxyl's O, the nearest metal to any H on metal and, where electrons are trapped, the nearby metal or pair of metals whose spheres gain most s electrons in r²SCAN. Beside an H, those must also match the metals that hold the electrons in our DFT code. If that leaves no O or no metal, the most changed one is added, which is that within 4 Å whose 1s level the defect moves most, up or down. In, Ga and Zn count as bonded to O within 2.65, 2.35 and 2.5 Å, and to H within 2.45, 2.2 and 2.25, and H to O within 1.3.", "film's_making": "The film is modelled by 7 cubic, periodic and stoichiometric cells of 162 atoms, with no surface and no hydrogen of their own. A learned potential cooled each from a melt, at 10 K/ps from 1,900 to 700 K, at no pressure. 1 more of this film's cells was dropped for beginning to crystallise. r²SCAN relaxed the cells to zero pressure, though a cube keeps a shear stress of about 1 GPa, and aged them: it put a vacancy (neutral, and +2) or a proton at each O, or a hydride beside each metal atom, relaxed, undid that and relaxed again, and kept any form that was over 0.04 eV lower with no O–O or metal–metal bond. A wider search can still find lower ones. A sputtered or ALD film isn't made so, and its structure may differ.", "known_errors": "Against PySCF's r²SCAN with all electrons in 11 small molecules, the gradients at In, Ga and Zn were on average 10 to 12% too small with the usual potentials, and 2 to 4% with semicore ones, which free the next s and p shells. With either they were about 4% too small at O, and 3% too large at H. In four cells of amorphous InGaZnO₄, semicore potentials raised In's by 10%, Ga's by 9% and Zn's by 4%. No value here is corrected for that. In five defects' cells with the usual potentials, a cutoff of 600 eV or four k-points moved an element's in r²SCAN by under 1% on average. No larger cell was tried, and no second code has repeated a film.", "lab_check": "Against seven measured couplings of Zn, Ga and O in crystalline oxides and hydroxides, r²SCAN's median miss was 20%, which misses our bar of 15%, LAK's 20% and HSE06's 18%. r²SCAN's were 20 to 26% too small at three Ga, 43% at the one Zn, and up to 17% too large at three O. With semicore potentials, which we tried afterwards, its median miss was 18%. We found none at In or H, or in a film.", "series": "Quadrupole couplings: single H atoms in oxygen vacancies in amorphous In–Ga–Zn oxide (In:Ga:Zn = 5:1:6)", "cell": {"name": "cell 7, site 101, from a later search", "atoms_with_no_defect": "In30 Ga6 Zn36 O90", "side_Å": 12.73, "film's_density_g/cm³": 6.14}, "charge": "−1", "hydrogen_is": "H on metal", "metals_about_the_vacant_site_in_the_perfect_film": "In2Zn2", "atoms_within_4_Å_of_the_defect_or_described_below,_by_their_numbers_in_this_cell,_xyz_in_Å": "the vacant site: -2.07 0.14 1.49; H 161: 0.00 0.00 0.00; Zn 49: 0.83 -0.23 1.27; In 27: -3.45 -0.18 2.17; In 19: -1.99 -0.22 -0.33; O 152: -1.25 1.63 -1.10; Zn 45: -1.40 2.50 0.64; Zn 71: -1.48 -2.37 2.33; O 141: -1.36 -0.68 4.02; Zn 40: 0.44 2.42 -1.28; O 84: 0.77 -2.43 -1.10; O 91: -1.79 -2.37 0.31; O 121: 2.74 -0.45 0.77; O 103: -1.27 2.70 2.63; O 149: -3.45 -2.35 2.36; O 153: 0.49 -1.99 2.21; O 92: 0.99 0.76 2.97; O 126: -3.26 3.05 0.69; Zn 56: 2.52 -2.06 -0.35; O 93: 2.30 1.81 -1.45; In 16: -0.77 1.44 4.24; O 97: -2.12 -1.05 -2.36; O 151: -5.37 0.71 1.70; Zn 53: -4.68 1.82 0.17; O 72: -3.87 0.85 -1.28; O 76: -4.20 -0.05 4.10; O 140: -4.58 -1.51 -0.16; Ga 35: -0.65 -3.42 -0.69; Zn 43: -3.66 -3.05 0.54; O 132: 0.20 3.74 0.41; O 148: 0.45 0.09 -3.75; Zn 44: -3.00 3.75 2.55; Ga 31: -1.39 0.12 -3.62; O 142: 2.96 -1.42 -2.17", "about_this_form": ["A wider search in r²SCAN has since found a lower form at this site and charge.", "In r²SCAN this form's highest filled level lies over the conduction edge or within 0.3 eV of it, so in a larger cell the band may take its electrons.", "Its H is bonded as at charge +1, and metals nearby trap the two further electrons. Except in Ga-rich films with no In, such forms nearly always lie over their site's form at +1 in HSE06, even with the Fermi level at the conduction edge."], "nuclei": [{"nucleus": "²H of atom 161", "is": "an H on metal", "neighbours_(and_how_many_O_each_metal_has)": "Zn at 1.54 Å (3 O), In at 2.03 Å (4 O); nearest O at 2.34 and 2.77 Å", "C_Q_MHz": {"r²SCAN": 0.083, "LAK": 0.086, "HSE06": 0.084}, "η": {"r²SCAN": 0.2, "LAK": 0.21, "HSE06": 0.21}}, {"nucleus": "¹⁷O of atom 152", "is": "the most changed O within 4 Å", "neighbours_(and_how_many_O_each_metal_has)": "Zn at 1.88 Å (4 O), Zn at 1.95 Å (4 O), In at 2.14 Å (4 O)", "from_the_defect_Å": 2.34, "in_the_perfect_film": "Zn at 1.96 Å (4 O), Zn at 1.98 Å (4 O), Zn at 2.03 Å (5 O), In at 2.14 Å (5 O)", "moved_from_there_Å": 1.51, "in_the_perfect_film_in_r²SCAN": {"C_Q_MHz": 2.65, "η": 0.48}, "C_Q_MHz": {"r²SCAN": 4.37, "LAK": 4.19, "HSE06": 4.48}, "η": {"r²SCAN": 0.32, "LAK": 0.27, "HSE06": 0.36}}, {"nucleus": "⁶⁷Zn of atom 49", "is": "the nearest metal to an H on metal", "neighbours": "O at 1.97, 1.99 and 2.03 Å; H at 1.54 Å; nearest metal Zn at 2.97 Å", "from_the_defect_Å": 1.54, "in_the_perfect_film": "O at 1.98, 1.99, 2.00 and 2.05 Å; nearest metal Zn at 2.98 Å", "moved_from_there_Å": 0.22, "in_the_perfect_film_in_r²SCAN": {"C_Q_MHz": 13.7, "η": 0.92}, "C_Q_MHz": {"r²SCAN": -25.2, "LAK": -25.4, "HSE06": -26.4}, "η": {"r²SCAN": 0.31, "LAK": 0.32, "HSE06": 0.31}}, {"nucleus": "¹¹⁵In of atom 27", "is": "a metal with a share of the trapped electrons", "neighbours": "O at 2.07, 2.17 and 2.18 Å; nearest metal In at 2.89 Å", "from_the_defect_Å": 1.57, "in_the_perfect_film": "O at 2.03, 2.03, 2.04, 2.07 and 2.52 Å; nearest metal Zn at 2.92 Å", "moved_from_there_Å": 0.5, "s_electrons_gained_in_r²SCAN": 0.14, "in_the_perfect_film_in_r²SCAN": {"C_Q_MHz": 249, "η": 0.62}, "C_Q_MHz": {"r²SCAN": -375, "LAK": -390, "HSE06": -398}, "η": {"r²SCAN": 0.73, "LAK": 0.68, "HSE06": 0.72}}, {"nucleus": "¹¹⁵In of atom 19", "is": "a metal with a share of the trapped electrons", "neighbours": "O at 2.14, 2.20, 2.24 and 2.36 Å; H at 2.03 Å; nearest metal In at 2.89 Å", "from_the_defect_Å": 1.85, "in_the_perfect_film": "O at 2.09, 2.10, 2.14, 2.14 and 2.26 Å; nearest metal Zn at 2.94 Å", "moved_from_there_Å": 0.28, "s_electrons_gained_in_r²SCAN": 0.06, "in_the_perfect_film_in_r²SCAN": {"C_Q_MHz": 255, "η": 0.96}, "C_Q_MHz": {"r²SCAN": 162, "LAK": 168, "HSE06": 174}, "η": {"r²SCAN": 0.83, "LAK": 0.84, "HSE06": 0.85}}], "other_atoms_within_4_Å": {"columns": "the atom (and its neighbours), its distance from the defect in Å, C_Q in MHz in the perfect film in r²SCAN, the same here in r²SCAN, LAK and HSE06, and η here in r²SCAN", "rows": ["Zn 45 (4 O, was 5 O) 2.59 -14.8 31.4 31.9 31.9 0.31", "Zn 71 (5 O, was 6 O) 2.72 -21.4 -23.5 -23.9 -24.2 0.75", "O 141 (In3Zn) 2.75 2.96 1.67 1.60 1.82 0.77", "Zn 40 (4 O) 2.77 25.4 26.2 26.6 -27.3 0.98", "O 84 (GaZn2) 2.77 2.56 3.60 3.30 3.78 0.65", "O 91 (InGaZn2) 2.79 -1.64 -1.90 -1.78 -1.94 0.56", "O 121 (In2Zn2) 2.88 2.15 1.59 1.50 1.71 0.59", "O 103 (InZn3) 2.92 1.78 -1.83 -1.67 -2.00 0.86", "O 149 (InZn3) 2.97 -1.53 -1.59 -1.49 -1.65 0.71", "O 153 (In2Zn2) 3.02 -2.06 -2.01 -1.86 -2.21 0.10", "O 92 (In2Zn2) 3.22 2.15 2.11 2.03 2.13 0.42", "O 126 (Zn4) 3.25 1.70 2.04 1.96 2.12 0.89", "Zn 56 (4 O) 3.27 20.5 21.7 22.1 21.9 0.14", "O 93 (In3Zn) 3.27 3.09 2.99 2.76 3.17 0.28", "In 16 (6 O) 3.31 -113 -123 -121 -130 0.96", "O 97 (In3Ga) 3.34 3.57 2.97 2.79 3.12 0.90", "O 151 (In2Zn2) 3.36 -2.48 -2.41 -2.26 -2.59 0.82", "Zn 53 (4 O) 3.37 22.3 18.7 19.1 19.1 0.84", "O 72 (In2GaZn) 3.37 3.20 3.53 3.45 3.68 0.34", "O 76 (In3Zn) 3.38 -1.57 -1.88 -1.76 -1.95 0.88", "O 140 (InZn2, was In2Zn2) 3.43 3.25 4.11 3.89 4.34 0.48", "Ga 35 (4 O) 3.55 -8.7 -11.7 -11.7 -12.3 0.84", "Zn 43 (4 O) 3.69 -19.6 15.7 16.0 16.1 0.94", "O 132 (InZn3) 3.77 -3.54 -3.40 -3.21 -3.59 0.49", "O 148 (In2Ga) 3.77 -5.55 -5.53 -5.20 -5.76 0.86", "Zn 44 (5 O) 3.88 11.3 -13.7 -13.9 -14.0 0.68", "Ga 31 (4 O) 3.88 -16.7 20.5 20.7 21.3 0.75", "O 142 (In2Zn2) 3.93 -2.98 -2.95 -2.92 -3.07 0.70"]}, "run_times": ["r²SCAN ground state, with core levels and field gradients, in VASP, 2 runs (162 atoms): 454 to 623 s each on 16 vCPUs (AMD EPYC, Intel Xeon).", "LAK ground state, with core levels and field gradients, in VASP (162 atoms): 561 s on 16 vCPUs (AMD EPYC).", "HSE06 ground state, with core levels and field gradients, in VASP (162 atoms): 3,604 s on 16 vCPUs (AMD EPYC)."]}